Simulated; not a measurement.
{"formula": "Na2TlGaBr4", "space_group": "P2/m", "property": "spin–orbit splittings at the band edges", "method": {"name": "r²SCAN with spin–orbit coupling", "program": "dft", "known_error": "In our tests on 11 semiconductors with no atom heavier than tellurium, r²SCAN's split-off energies were typically 5% under the measured ones (in Carrier and Wei, arXiv:cond-mat/0403409), while its gaps are usually too narrow, and its spin splittings have had only one test against measurement (Sakano et al., arXiv:1205.3005)."}, "notes": ["The bands, and so the gap, were made self-consistent with spin–orbit coupling, with no atom moved.", "The crystal has an inversion, which with time reversal keeps every level twofold, so no band's spins are split.", "Coordinates of k are in the reciprocal axes of the conventional cell.", "The remaining notes are on the crystal's structure and ground state.", "Without spin–orbit coupling, the gap in r²SCAN+rVV10 of a halide of Tl or Pb is typically about 10% too narrow.", "With spin–orbit coupling a gap in r²SCAN+rVV10 is usually too narrow, so it needn't be nearer the real one than the gap without."], "structure": {"cell": {"a": 7.442, "b": 4.286, "c": 7.767, "beta": 108.56}, "sites": [["Na", "1a", 0, 0, 0], ["Na", "1e", 0.5, 0.5, 0], ["Tl", "1f", 0, 0.5, 0.5], ["Ga", "1g", 0.5, 0, 0.5], ["Br", "2m", 0.2682, 0, 0.7806], ["Br", "2n", 0.2506, 0.5, 0.2265]], "relaxed_in": "r²SCAN+rVV10", "starting_structure": "a calculated one from the Alexandria database"}, "values": {"r²SCAN_gap_without_the_coupling_eV": 3.04, "r²SCAN_gap_with_the_coupling_eV": 2.86, "valence_top_at": "zone-boundary point k = (0, 0, 0.5)", "conduction_bottom_at": "zone-boundary point k = (0.5, 0.5, −0.5)", "valence_spin_splitting_meV": 0, "valence_spin_splitting_coefficient_α_eV_Å": 0, "conduction_spin_splitting_meV": 0, "conduction_spin_splitting_coefficient_α_eV_Å": 0}, "ground_state": {"method": "r²SCAN+rVV10", "program": "dft", "energy_above_hull_meV_per_atom": 84, "magnetic_order": "none"}, "notes_on_the_results": {"notes": ["Without the coupling, neither edge is a threefold level that lies clear of the other bands, so no split-off energy is given."]}, "run_times": {"this_property": ["r²SCAN single point, 2 runs (8 atoms): 9 s (48 k-points) and 11 s (168 k-points) on 4 vCPUs.", "r²SCAN single point with band energies, 2 runs (8 atoms, 48 k-points): 8 s (bands at 52 k-points) and 24 s (bands at 109 k-points) on 4 vCPUs.", "r²SCAN+SOC single point with band energies (8 atoms, 48 k-points, with a search for the band edges over many further k-points): 12 s on 16 vCPUs (Intel Xeon).", "Together these used 6.7 vCPU-minutes."]}}